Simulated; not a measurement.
{"formula": "Fe2Cr3O12", "space_group": "P-1", "property": "electric field gradients and quadrupole couplings", "method": {"name": "r²SCAN+U (U = 2.5 eV on Fe and 1 eV on Cr)", "program": "dft", "known_error": "In our tests on 74 crystals, none a known magnet or with a U, 83 quadrupole couplings lay typically 10% from the measured ones, but small ones can be far off, and in four salts with nearly degenerate d orbitals Fe's Mössbauer splittings were mostly 1.6 to 3 times too large."}, "notes": ["The gradients are for atoms at rest. Vzz is the tensor's principal value of largest size. A coupling is the size of eQVzz/h, for the isotope's tabulated quadrupole moment Q (Stone, IAEA, INDC(NDS)-0833, 2021). A site's number counts its element's sites in the structure's order.", "The gradients are those of the magnetic state, whose order, uneven filling of the orbitals or slight distortion can give a site a gradient or an asymmetry that the structure's symmetry forbids. Where it makes a site's atoms differ, the largest is given. An NQR line leaves out the hyperfine field of that order, which would split it.", "The remaining notes are on the crystal's structure and ground state.", "In our tests on oxides, the gap in r²SCAN with a U missed measured ones by 0.5 eV on average, and was about as often too wide as too narrow.", "r²SCAN+U can choose the wrong magnetic order, or give one to a crystal that really has none."], "caution": "Some of these results are doubtful; see the notes after them.", "structure": {"cell": {"a": 6.588, "b": 8.327, "c": 9.811, "alpha": 108.18, "beta": 104.91, "gamma": 103.09}, "sites": [["Fe", "2i", 0.0548, 0.2095, 0.0165], ["Fe", "2i", 0.3708, 0.9553, 0.6082], ["Cr", "2i", 0.1254, 0.1115, 0.3406], ["Cr", "2i", 0.2184, 0.6603, 0.2551], ["Cr", "2i", 0.3992, 0.742, 0.8679], ["O", "2i", 0.0162, 0.6992, 0.1449], ["O", "2i", 0.0834, 0.0548, 0.1507], ["O", "2i", 0.1006, 0.9934, 0.6398], ["O", "2i", 0.1782, 0.3174, 0.4166], ["O", "2i", 0.1935, 0.4477, 0.1858], ["O", "2i", 0.2144, 0.7203, 0.4304], ["O", "2i", 0.2347, 0.804, 0.9613], ["O", "2i", 0.2965, 0.5362, 0.766], ["O", "2i", 0.3383, 0.0525, 0.4298], ["O", "2i", 0.3465, 0.2104, 0.0096], ["O", "2i", 0.4226, 0.8547, 0.7546], ["O", "2i", 0.4555, 0.7829, 0.261]], "relaxed_in": "r²SCAN+U (U = 2.5 eV on Fe and 1 eV on Cr)", "starting_structure": "a calculated one from the Materials Project"}, "values": {"sites": {"Fe1": {"Vzz_1e21_V_per_m2": -4.97, "asymmetry": 0.19}, "Fe2": {"Vzz_1e21_V_per_m2": -1.76, "asymmetry": 0.55}, "Cr1": {"Vzz_1e21_V_per_m2": -1.4, "asymmetry": 0.98, "isotope": "53Cr", "quadrupole_coupling_size_MHz": 5.09, "highest_NQR_line_MHz": 2.93}, "Cr2": {"Vzz_1e21_V_per_m2": 1.42, "asymmetry": 0.21, "isotope": "53Cr", "quadrupole_coupling_size_MHz": 5.17, "highest_NQR_line_MHz": 2.6}, "Cr3": {"Vzz_1e21_V_per_m2": 2.15, "asymmetry": 0.57, "isotope": "53Cr", "quadrupole_coupling_size_MHz": 7.79, "highest_NQR_line_MHz": 4.1}, "O1": {"Vzz_1e21_V_per_m2": 4.94, "asymmetry": 0.03, "Vzz_axis": "at 14° to its shortest bond (to Cr)", "isotope": "17O", "quadrupole_coupling_size_MHz": 3.06, "highest_NQR_line_MHz": 0.918}, "O2": {"Vzz_1e21_V_per_m2": 4.46, "asymmetry": 0.49, "Vzz_axis": "towards a neighbouring Cr", "isotope": "17O", "quadrupole_coupling_size_MHz": 2.76, "highest_NQR_line_MHz": 0.794}, "O3": {"Vzz_1e21_V_per_m2": -4.36, "asymmetry": 0.9, "Vzz_axis": "at 88° to its shortest bond (to Cr)", "isotope": "17O", "quadrupole_coupling_size_MHz": 2.7, "highest_NQR_line_MHz": 0.726}, "O4": {"Vzz_1e21_V_per_m2": 1.42, "asymmetry": 0.88, "Vzz_axis": "at 50° to its shortest bond (to Cr)", "isotope": "17O", "quadrupole_coupling_size_MHz": 0.879, "highest_NQR_line_MHz": 0.237}, "O5": {"Vzz_1e21_V_per_m2": 5.34, "asymmetry": 0.19, "Vzz_axis": "towards a neighbouring Cr", "isotope": "17O", "quadrupole_coupling_size_MHz": 3.31, "highest_NQR_line_MHz": 0.985}, "O6": {"Vzz_1e21_V_per_m2": 4.51, "asymmetry": 0.45, "Vzz_axis": "at 18° to its shortest bond (to Cr)", "isotope": "17O", "quadrupole_coupling_size_MHz": 2.79, "highest_NQR_line_MHz": 0.807}, "O7": {"Vzz_1e21_V_per_m2": 5.34, "asymmetry": 0.69, "Vzz_axis": "towards a neighbouring Cr", "isotope": "17O", "quadrupole_coupling_size_MHz": 3.31, "highest_NQR_line_MHz": 0.922}, "O8": {"Vzz_1e21_V_per_m2": -1.17, "asymmetry": 0.54, "Vzz_axis": "at 88° to its shortest bond (to Cr)", "isotope": "17O", "quadrupole_coupling_size_MHz": 0.723, "highest_NQR_line_MHz": 0.207}, "O9": {"Vzz_1e21_V_per_m2": -6.86, "asymmetry": 0.62, "Vzz_axis": "at 87° to its shortest bond (to Cr)", "isotope": "17O", "quadrupole_coupling_size_MHz": 4.24, "highest_NQR_line_MHz": 1.19}, "O10": {"Vzz_1e21_V_per_m2": 5.28, "asymmetry": 0.85, "Vzz_axis": "at 18° to its shortest bond (to Cr)", "isotope": "17O", "quadrupole_coupling_size_MHz": 3.27, "highest_NQR_line_MHz": 0.887}, "O11": {"Vzz_1e21_V_per_m2": 5.9, "asymmetry": 0.61, "Vzz_axis": "along its bonds to Cr and Fe", "isotope": "17O", "quadrupole_coupling_size_MHz": 3.66, "highest_NQR_line_MHz": 1.03}, "O12": {"Vzz_1e21_V_per_m2": 4.14, "asymmetry": 0.31, "Vzz_axis": "at 21° to its shortest bond (to Cr)", "isotope": "17O", "quadrupole_coupling_size_MHz": 2.56, "highest_NQR_line_MHz": 0.755}}}, "ground_state": {"method": "r²SCAN+U", "program": "dft", "energy_above_hull_meV_per_atom": 25, "magnetic_order": "antiferromagnetic"}, "notes_on_the_results": {"notes": ["By Löwdin's projections, O11's p orbital along the axis of Vzz holds 1.54 electrons, and the two across it 1.67 each on average; O7's p orbital along the axis of Vzz holds 1.53 electrons, and the two across it 1.65 each on average; O9's p orbital along the axis of Vzz holds 1.74 electrons, and the two across it 1.61 each on average. These counts move charge from anions to cations, so they compare only between sites with like neighbours, and to about 0.03 electron. In our tests an imbalance of under 0.2 electron followed the gradient poorly.", "Where the asymmetry is near 1, Vzz's sign and axis say little.", "The remaining notes are on the crystal's structure and ground state.", "The crystal lies 25 meV per atom above another structure of this formula, one from the Materials Project in space group Pbcn."]}, "run_times": {"this_property": ["r²SCAN+U single point with electric field gradients (34 atoms, 96 k-points, spin-polarised): 3.8 min on 16 vCPUs (Intel Xeon).", "r²SCAN+U single point (34 atoms, 96 k-points, spin-polarised): 1.8 min on 16 vCPUs (AMD EPYC).", "Together these used 89 vCPU-minutes."]}}